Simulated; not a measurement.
{"formula": "Rb3NaIr2O8", "space_group": "C2/m", "property": "band gap", "method": {"name": "HSE06, without phonons or spin–orbit coupling", "program": "dft", "known_error": "In our one test on a magnet of a 4d or 5d metal HSE06's gap was about 2 eV wider than the measured one, and in 44 magnetic insulators of 3d metals it missed by 0.7 eV on average."}, "notes": ["HSE06's band edges were sought on its k-mesh, at points where the ground state's bands lie at or near their edges, and where its own levels pointed to a narrower gap. So a place that symmetry doesn't fix is usually taken from those bands, and is only rough.", "Spin–orbit coupling, which is left out, may change this gap.", "An atomic sphere holds only a third to three quarters of a 4d or 5d ion's spin.", "Coordinates of k are in the reciprocal axes of the conventional cell.", "The remaining notes are on the crystal's structure and ground state.", "The magnetic orders were compared without spin–orbit coupling, which is strong on Ir, and can change which is lowest.", "r²SCAN can choose the wrong magnetic order, or give one to a crystal that really has none."], "values": {"band_gap_eV": 1.88, "gap_type": "indirect, but nearly direct", "valence_top_at": "near k = (0, 0.56, 0)", "conduction_bottom_at": "near k = (0.01, 0.44, −0.5)", "least_direct_gap_eV": 1.91, "least_direct_gap_at": "near k = (0, 0.49, 0)", "band_gap_with_spin_orbit_eV": null, "sizes_of_the_largest_moments_within_atomic_spheres_μB": {"Ir": 0.33, "O": 0.16}}, "structure": {"cell": {"a": 10.408, "b": 6.114, "c": 8.018, "beta": 93.62}, "sites": [["Rb", "2a", 0, 0, 0], ["Rb", "4i", 0.3395, 0, 0.6554], ["Na", "2c", 0, 0, 0.5], ["Ir", "4i", 0.3328, 0, 0.2164], ["O", "4i", 0.187, 0, 0.333], ["O", "4i", 0.3506, 0, 0.9995], ["O", "8j", 0.1057, 0.2417, 0.7025]], "relaxed_in": "r²SCAN", "starting_structure": "a calculated one, made by putting other elements into a structure from the Materials Project or the Crystallography Open Database and relaxing it with the learned potential PET-OMat"}, "ground_state": {"method": "r²SCAN", "program": "dft", "energy_above_hull_meV_per_atom": 115, "band_gap_eV": 0.72, "band_gap_with_spin_orbit_eV": 0.67, "magnetic_order": "antiferromagnetic"}, "notes_on_the_results": {"notes": ["HSE06 with spin–orbit coupling isn't set up here for magnets. The change that the coupling makes in r²SCAN would leave a gap of 1.83 eV, but what it does to this partly filled shell there needn't hold in HSE06.", "The remaining notes are on the crystal's structure and ground state.", "The crystal's relaxation began in space group P-3m1 with 14 atoms in the primitive cell, and didn't keep that symmetry."]}, "run_times": {"this_property": ["HSE06 single point with band energies (14 atoms, 36 k-points, bands at 6 k-points, spin-polarised): 80 s on 16 vCPUs (Intel Xeon)."]}}